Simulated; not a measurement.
{"formula": "Mg2InNpO6", "space_group": "R3", "property": "refractive index and optical absorption", "method": {"name": "r²SCAN by independent particles, moved to HSE06's gap, without excitons, local fields, phonons or spin–orbit coupling", "program": "dft", "known_error": "In our test on PbTe, whose gap spin–orbit coupling nearly closes, this method falsely made it a solar cell of 28% efficiency."}, "notes": ["Spin–orbit coupling, which is left out, splits a partly filled f shell, and may change the gap and this spectrum markedly.", "The onsets share the error of HSE06's gap. We have no test on such magnets, and in our tests on four magnetic dioxides of actinides HSE06 missed the measured gap by 0.3 eV on average.", "Coordinates of k are in the reciprocal axes of the conventional cell.", "The remaining notes are on the crystal's structure and ground state.", "A partly filled 5f shell has several states in r²SCAN, and a calculation can end in one that is up to 0.1 eV per atom above the lowest, with another gap and another ranking of the magnetic orders.", "The ground state's moments on neptunium are the spins alone, without the orbital moments that spin–orbit coupling brings. The real moments on neptunium, and their order, may be quite different, or they may vanish.", "r²SCAN puts the filled 5f levels of neptunium too high and the empty ones too low, so the real gap may be much wider than r²SCAN's, as it was by 1.5 to 2 eV in our tests of three dioxides.", "The ground state's two gaps alone don't show whether spin–orbit coupling has inverted the bands.", "With spin–orbit coupling a gap in r²SCAN is usually too narrow, unless the bands are inverted, so it needn't be nearer the real one than the gap without.", "r²SCAN can choose the wrong magnetic order, or give one to a crystal that really has none."], "caution": "Some of these results are doubtful; see the notes after them.", "values": {"refractive_index_at_long_wavelengths": 1.96, "electronic_permittivity": 3.85, "refractive_index_at_589_nm": 2.0, "refractive_index_at_589_nm_by_polarisation": {"across c": 2.01, "along c": 1.99}, "birefringence_at_long_wavelengths": 0.021, "birefringence_at_589_nm": 0.023, "abbe_number": 28, "onset_of_direct_absorption_at_1_per_μm_eV": 3.11, "onset_above_band_gap_eV": 0.0, "onset_of_direct_absorption_at_10_per_μm_eV": 5.36, "direct_absorption_at_589_nm_per_μm": 0, "efficiency_of_an_ideal_solar_cell_0.5_μm_thick_by_direct_absorption_percent": 2.7}, "structure": {"cell": {"a": 5.377, "c": 14.502}, "sites": [["Mg", "3a", 0, 0, 0], ["Mg", "3a", 0, 0, 0.4949], ["In", "3a", 0, 0, 0.2072], ["Np", "3a", 0, 0, 0.7034], ["O", "9b", 0.0095, 0.3077, 0.103], ["O", "9b", 0.0116, 0.7068, 0.6042]], "relaxed_in": "r²SCAN", "starting_structure": "a calculated one from the Alexandria database"}, "ground_state": {"method": "r²SCAN", "program": "dft", "energy_above_hull_meV_per_atom": 67, "magnetic_order": "ferromagnetic"}, "notes_on_the_results": {"notes": ["Spin–orbit coupling takes much of r²SCAN's gap, so this spectrum, which lacks it, may be far from the real one.", "Every transition is moved up by 2.01 eV, which makes the least direct gap 3.11 eV, as in HSE06. That is also its band gap.", "The transition across r²SCAN's least direct gap, at a point near k = (0.63, −0.26, 0.45), is forbidden or nearly so: its Kane energy 2|p|²/m is under 0.01 eV. No transition at that point up to 3.0 eV higher has a mean Kane energy of 1 eV.", "Up to 10 eV, the mean ε₂, smoothed by 0.1 eV, has peaks of 3.4 at 6.5 eV, 4.2 at 7.4 eV and 4.3 at 8.4 eV.", "Sunlight (AM1.5G) offers 1.3 mA/cm² above the band gap of 3.11 eV, of which a film 500 nm thick on a mirror, with no reflection at its front, absorbs 1.0. With only the radiative loss of a perfect absorber with that gap, a film's efficiency would be 2.7%. That is as uncertain as the absorption near the edge.", "The shift exceeds the gap that it corrects, so the strength of the absorption near the edge is uncertain. Where that absorption is strong, the index is uncertain too, even at long wavelengths. In a magnet one shift for all transitions is crude, and those within an ion's own shell, which colour many such crystals, are missing. With Np, spin–orbit coupling could lower the edge by anything from almost nothing to about 1.2 eV, and no value from this spectrum is corrected for that. If p, d or f levels of Np form a band edge, spin–orbit coupling mixes them, which can brighten a weak or forbidden transition, though not one that parity forbids. r²SCAN misplaces the f levels of Np, so the transitions from or to them are unreliable."]}, "run_times": {"this_property": ["HSE06 single point with band energies, 2 runs (10 atoms, 4×4×4 k-mesh, bands at 2 k-points, spin-polarised): 87 s to 6.4 min each on 16 vCPUs (Intel Xeon).", "PBEsol+U single point, 2 runs (10 atoms, 25 k-points, spin-polarised): 3 to 4 s each on 4 vCPUs (AMD EPYC).", "PBEsol+U search for the lowest filling of the orbitals (10 atoms, 25 k-points, spin-polarised, light settings): 46 s on 4 vCPUs (AMD EPYC).", "r²SCAN single point with independent-particle optics, 2 runs (10 atoms, 8×8×8 k-mesh, spin-polarised): 44 s (1 k-point for the optics, 26 empty bands) and 4.1 min (40 empty bands, k·p interpolation between the k-points) on 16 vCPUs (Intel Xeon).", "Together these used 3.4 vCPU-hours."]}}